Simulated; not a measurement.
{"formula": "ZrTa5C5", "space_group": "C2/m", "property": "electric field gradients and quadrupole couplings", "method": {"name": "r²SCAN", "program": "dft", "known_error": "In our tests on 74 crystals, 83 quadrupole couplings of various elements lay typically 10% from the measured ones, and within 25% four times in five, though small ones can be far off."}, "notes": ["The gradients are for atoms at rest. Vzz is the tensor's principal value of largest size. A coupling is the size of eQVzz/h, for the isotope's tabulated quadrupole moment Q (Stone, IAEA, INDC(NDS)-0833, 2021). A site's number counts its element's sites in the structure's order.", "Spin–orbit coupling is left out, which can move the gradients at and beside Ta. In our tests it moved some heavy elements' by next to nothing, and Bi's in Bi₂Se₃ by over half."], "caution": "Some of these results are doubtful; see the notes after them.", "values": {"sites": {"Zr": {"Vzz_1e21_V_per_m2": 1.75, "asymmetry": 0.13, "isotope": "91Zr", "quadrupole_coupling_size_MHz": 7.43, "highest_NQR_line_MHz": 2.22}, "Ta1": {"Vzz_1e21_V_per_m2": 26.9, "asymmetry": 0.44, "Vzz_axis": "along b", "isotope": "181Ta", "quadrupole_coupling_size_MHz": 2060, "highest_NQR_line_MHz": 433}, "Ta2": {"Vzz_1e21_V_per_m2": -12.3, "asymmetry": 0.45, "Vzz_axis": "towards a neighbouring C", "isotope": "181Ta", "quadrupole_coupling_size_MHz": 944, "highest_NQR_line_MHz": 198}, "Ta3": {"Vzz_1e21_V_per_m2": 11.9, "asymmetry": 0.71, "Vzz_axis": "towards a neighbouring C", "isotope": "181Ta", "quadrupole_coupling_size_MHz": 915, "highest_NQR_line_MHz": 185}, "C1": {"Vzz_1e21_V_per_m2": -0.31, "asymmetry": 0.87}, "C2": {"Vzz_1e21_V_per_m2": 0.47, "asymmetry": 0.53}, "C3": {"Vzz_1e21_V_per_m2": 0.35, "asymmetry": 0.34}}}, "structure": {"cell": {"a": 9.978, "b": 4.518, "c": 6.299, "beta": 108.54}, "sites": [["Zr", "2a", 0, 0, 0], ["Ta", "2c", 0, 0, 0.5], ["Ta", "4i", 0.3289, 0, 0.6679], ["Ta", "4i", 0.3299, 0, 0.1628], ["C", "2b", 0, 0.5, 0], ["C", "4i", 0.169, 0, 0.3401], ["C", "4i", 0.172, 0, 0.8316]], "relaxed_in": "r²SCAN", "starting_structure": "a calculated one from the Alexandria database"}, "ground_state": {"method": "r²SCAN", "program": "dft", "energy_above_hull_meV_per_atom": 41, "magnetic_order": "none"}, "notes_on_the_results": {"notes": ["By Löwdin's projections, Ta1's d orbitals hold 3.88 electrons, and dxy + dx²−y² − (dxz + dyz)/2 − dz² is −0.31, with z along the axis of Vzz; Ta2's d orbitals hold 3.77 electrons, and dxy + dx²−y² − (dxz + dyz)/2 − dz² is +0.07, with z along the axis of Vzz; Ta3's d orbitals hold 3.80 electrons, and dxy + dx²−y² − (dxz + dyz)/2 − dz² is −0.12, with z along the axis of Vzz. These counts move charge from anions to cations, so they compare only between sites with like neighbours, and to about 0.03 electron. A positive imbalance makes Vzz more positive, but uneven p orbitals, which aren't counted, often outweigh it.", "At Zr, C1, C2 and C3, a coarser mesh of k-points may change the gradient by up to a quarter, or by 0.04 × 10²¹ V/m² where it is small.", "Where the asymmetry is near 1, Vzz's sign and axis say little."]}, "run_times": {"this_property": ["r²SCAN single point with electric field gradients, 2 runs (11 atoms): 8 s (672 k-points) and 17 s (1,470 k-points) on 16 vCPUs (AMD EPYC).", "r²SCAN single point (11 atoms, 672 k-points): 10 s on 16 vCPUs (AMD EPYC).", "Together these used 9.3 vCPU-minutes."]}}